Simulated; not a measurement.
{"formula": "CaMg2MoN4", "space_group": "Pmn2_1", "property": "infrared spectrum", "method": {"name": "r²SCAN, from the harmonic vibrations at Γ and the Born charges", "program": "dft", "known_error": "In our tests of r²SCAN on 200 measured infrared and Raman lines of 41 crystals, half of the frequencies were within 1.6% and nine in ten within 7%, soft ones worst, but no intensity was compared with a measurement."}, "notes": ["By symmetry, the optical modes are 10A2, seen in Raman spectra alone; and 13A1 + 9B1 + 13B2, seen in both Raman and infrared spectra.", "Only a few kinds of bond are examined in naming a mode's motion, so it may also stretch others.", "The lines are at their harmonic, transverse frequencies. Stability away from Γ wasn't calculated. Intensities are areas, averaged over directions and for a mole of the formula as it's written. A relative one has the largest as 100, and is null where symmetry forbids the line. Brackets give the direction of the field that is absorbed. Only the main shares of the kinetic energy are given.", "The remaining notes are on the crystal's structure and ground state.", "The gap in r²SCAN is typically 20 to 30% too narrow, by our tests."], "structure": {"cell": {"a": 7.186, "b": 5.843, "c": 5.317}, "sites": [["Ca", "2a", 0, 0.1676, 0], ["Mg", "4b", 0.2464, 0.3306, 0.4831], ["Mo", "2a", 0, 0.8128, 0.4731], ["N", "2a", 0, 0.1317, 0.5379], ["N", "2a", 0, 0.7837, 0.1267], ["N", "4b", 0.2117, 0.6689, 0.5936]], "relaxed_in": "r²SCAN", "starting_structure": "a calculated one from the Alexandria database"}, "values": {"infrared_active_lines": 35, "strongest_line_cm-1": 723, "its_intensity_km_per_mol": 2229, "total_intensity_km_per_mol": 8459, "highest_polar_longitudinal_frequency_cm-1": 901, "lines": [{"frequency_cm-1": 129, "symmetry": "A2", "relative_intensity": null, "raman_active": true, "kinetic_energy": "Ca 39%, Mo 35%, N 24%"}, {"frequency_cm-1": 166, "symmetry": "A1 (∥ c)", "relative_intensity": 0, "raman_active": true, "kinetic_energy": "Ca 67%, N 18%"}, {"frequency_cm-1": 169, "symmetry": "B2 (∥ b)", "relative_intensity": 0, "raman_active": true, "kinetic_energy": "Ca 45%, Mo 44%"}, {"frequency_cm-1": 174, "symmetry": "A1 (∥ c)", "relative_intensity": 0, "raman_active": true, "kinetic_energy": "Mo 69%, N 18%", "motion": "shifts MoN₄ groups"}, {"frequency_cm-1": 180, "symmetry": "A2", "relative_intensity": null, "raman_active": true, "kinetic_energy": "Mg 65%, N 34%"}, {"frequency_cm-1": 184, "symmetry": "B2 (∥ b)", "relative_intensity": 0, "raman_active": true, "kinetic_energy": "Ca 47%, Mo 28%"}, {"frequency_cm-1": 214, "symmetry": "B1 (∥ a)", "relative_intensity": 0, "raman_active": true, "kinetic_energy": "Mg 36%, Ca 33%, N 26%"}, {"frequency_cm-1": 217, "symmetry": "A1 (∥ c)", "relative_intensity": 9, "raman_active": true, "kinetic_energy": "Ca 77%"}, {"frequency_cm-1": 243, "symmetry": "B2 (∥ b)", "relative_intensity": 4, "raman_active": true, "kinetic_energy": "Ca 70%, Mo 18%"}, {"frequency_cm-1": 248, "symmetry": "A2", "relative_intensity": null, "raman_active": true, "kinetic_energy": "Mg 56%, Mo 22%, N 17%"}, {"frequency_cm-1": 255, "symmetry": "A2", "relative_intensity": null, "raman_active": true, "kinetic_energy": "Ca 31%, Mg 29%, Mo 24%"}, {"frequency_cm-1": 266, "symmetry": "B1 (∥ a)", "relative_intensity": 0, "raman_active": true, "kinetic_energy": "Mg 66%, Ca 15%"}, {"frequency_cm-1": 272, "symmetry": "B2 (∥ b)", "relative_intensity": 4, "raman_active": true, "kinetic_energy": "N 51%, Mg 40%"}, {"frequency_cm-1": 291, "symmetry": "A1 (∥ c)", "relative_intensity": 3, "raman_active": true, "kinetic_energy": "Mg 67%, Mo 18%"}, {"frequency_cm-1": 304, "symmetry": "B1 (∥ a)", "relative_intensity": 7, "raman_active": true, "kinetic_energy": "Mg 59%, Mo 23%"}, {"frequency_cm-1": 307, "symmetry": "A2", "relative_intensity": null, "raman_active": true, "kinetic_energy": "Mg 88%"}, {"frequency_cm-1": 322, "symmetry": "B1 (∥ a)", "relative_intensity": 11, "raman_active": true, "kinetic_energy": "Mg 69%, Ca 18%"}, {"frequency_cm-1": 323, "symmetry": "A1 (∥ c)", "relative_intensity": 9, "raman_active": true, "kinetic_energy": "Mg 41%, N 28%, Ca 23%"}, {"frequency_cm-1": 338, "symmetry": "A1 (∥ c)", "relative_intensity": 4, "raman_active": true, "kinetic_energy": "Mg 81%"}, {"frequency_cm-1": 343, "symmetry": "B2 (∥ b)", "relative_intensity": 7, "raman_active": true, "kinetic_energy": "Mg 70%, N 16%"}, {"frequency_cm-1": 362, "symmetry": "B2 (∥ b)", "relative_intensity": 2, "raman_active": true, "kinetic_energy": "Mg 76%"}, {"frequency_cm-1": 377, "symmetry": "A1 (∥ c)", "relative_intensity": 7, "raman_active": true, "kinetic_energy": "N 61%, Mg 33%"}, {"frequency_cm-1": 379, "symmetry": "B2 (∥ b)", "relative_intensity": 0, "raman_active": true, "kinetic_energy": "Mg 54%, N 37%", "motion": "stretches Mg–N"}, {"frequency_cm-1": 398, "symmetry": "A2", "relative_intensity": null, "raman_active": true, "kinetic_energy": "N 71%, Ca 24%", "motion": "turns MoN₄ groups"}, {"frequency_cm-1": 416, "symmetry": "B1 (∥ a)", "relative_intensity": 0, "raman_active": true, "kinetic_energy": "N 73%, Mg 18%", "motion": "turns MoN₄ groups"}, {"frequency_cm-1": 435, "symmetry": "A2", "relative_intensity": null, "raman_active": true, "kinetic_energy": "N 67%, Mg 31%", "motion": "stretches Mg–N"}, {"frequency_cm-1": 444, "symmetry": "A1 (∥ c)", "relative_intensity": 2, "raman_active": true, "kinetic_energy": "N 76%, Mg 20%", "motion": "bends MoN₄ groups"}, {"frequency_cm-1": 446, "symmetry": "B2 (∥ b)", "relative_intensity": 2, "raman_active": true, "kinetic_energy": "N 86%", "motion": "bends MoN₄ groups"}, {"frequency_cm-1": 447, "symmetry": "B1 (∥ a)", "relative_intensity": 4, "raman_active": true, "kinetic_energy": "N 98%", "motion": "turns MoN₄ groups"}, {"frequency_cm-1": 467, "symmetry": "A1 (∥ c)", "relative_intensity": 11, "raman_active": true, "kinetic_energy": "N 86%", "motion": "bends MoN₄ groups"}, {"frequency_cm-1": 494, "symmetry": "B1 (∥ a)", "relative_intensity": 4, "raman_active": true, "kinetic_energy": "N 80%, Mg 18%", "motion": "bends MoN₄ groups"}, {"frequency_cm-1": 496, "symmetry": "B2 (∥ b)", "relative_intensity": 10, "raman_active": true, "kinetic_energy": "N 89%", "motion": "bends MoN₄ groups"}, {"frequency_cm-1": 513, "symmetry": "A2", "relative_intensity": null, "raman_active": true, "kinetic_energy": "N 88%", "motion": "bends MoN₄ groups"}, {"frequency_cm-1": 516, "symmetry": "B2 (∥ b)", "relative_intensity": 28, "raman_active": true, "kinetic_energy": "N 83%", "motion": "bends MoN₄ groups"}, {"frequency_cm-1": 516, "symmetry": "A1 (∥ c)", "relative_intensity": 6, "raman_active": true, "kinetic_energy": "N 90%", "motion": "bends MoN₄ groups"}, {"frequency_cm-1": 537, "symmetry": "A2", "relative_intensity": null, "raman_active": true, "kinetic_energy": "N 86%", "motion": "bends MoN₄ groups"}, {"frequency_cm-1": 542, "symmetry": "B1 (∥ a)", "relative_intensity": 8, "raman_active": true, "kinetic_energy": "N 86%", "motion": "bends MoN₄ groups"}, {"frequency_cm-1": 680, "symmetry": "A1 (∥ c)", "relative_intensity": 0, "raman_active": true, "kinetic_energy": "N 84%, Mo 16%", "motion": "stretches Mo–N antisymmetrically"}, {"frequency_cm-1": 714, "symmetry": "A1 (∥ c)", "relative_intensity": 79, "raman_active": true, "kinetic_energy": "N 86%", "motion": "stretches Mo–N antisymmetrically"}, {"frequency_cm-1": 723, "symmetry": "B1 (∥ a)", "relative_intensity": 100, "raman_active": true, "kinetic_energy": "N 83%, Mo 17%", "motion": "stretches Mo–N antisymmetrically"}, {"frequency_cm-1": 723, "symmetry": "B2 (∥ b)", "relative_intensity": 48, "raman_active": true, "kinetic_energy": "N 86%", "motion": "stretches Mo–N antisymmetrically"}, {"frequency_cm-1": 760, "symmetry": "B2 (∥ b)", "relative_intensity": 6, "raman_active": true, "kinetic_energy": "N 87%", "motion": "stretches Mo–N antisymmetrically"}, {"frequency_cm-1": 788, "symmetry": "A2", "relative_intensity": null, "raman_active": true, "kinetic_energy": "N 85%, Mo 15%", "motion": "stretches Mo–N antisymmetrically"}, {"frequency_cm-1": 883, "symmetry": "A1 (∥ c)", "relative_intensity": 0, "raman_active": true, "kinetic_energy": "N 100%", "motion": "stretches Mo–N symmetrically"}, {"frequency_cm-1": 891, "symmetry": "B2 (∥ b)", "relative_intensity": 3, "raman_active": true, "kinetic_energy": "N 97%", "motion": "stretches Mo–N symmetrically"}]}, "ground_state": {"method": "r²SCAN", "program": "dft", "energy_above_hull_meV_per_atom": 1, "magnetic_order": "none"}, "notes_on_the_results": {"notes": ["The Born charges, as means over directions and each element's atoms, are 2.36 for Ca, 2.13 for Mg, 3.32 for Mo and −2.49 for N. A line's dipole needn't follow from the mean Born charges, since their principal values run from 1.86 to 2.77 for Ca and from −4.45 to −1.39 for N."]}, "run_times": {"this_property": ["r²SCAN DFPT Γ-point phonons, permittivity and Born charges with their ground state (16 atoms, 48 k-points, further k-points of its own for the field's response): 32 s on 16 vCPUs (Intel Xeon)."]}}